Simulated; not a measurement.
{"formula": "SrMnO3", "space_group": "P6_3/mmc", "property": "dielectric response", "method": {"name": "r²SCAN+U (U = 1.7 eV on Mn) finite displacements for the vibrations and the Born charges, by forces and Berry phases, and HSE06 perturbation theory for the electronic permittivity, at 0 K, in its magnetic order", "program": "dft", "known_error": "In our tests of this method on magnetic insulators in which HSE06 gave a value, most of them with a U, the electronic permittivity was typically 5% from the measured one (12 crystals, whose mean errors reached 10%), and the static one typically 7% (15, many measured at room temperature, whose mean errors reached 21%)."}, "notes": ["Perturbation theory here doesn't take r²SCAN with spin, so the electronic permittivity is HSE06's, on the same structure.", "The indices and the reflectance, at normal incidence, hold well below the gap and above the vibrations, and the polarisability is by Clausius and Mossotti's relation. A single permittivity is a mean over directions, and the single index and the reflectance follow from the mean electronic permittivity. The principal indices are listed lowest first, and the birefringence is their spread.", "Tensors have x along a and y in the plane of a and b, and a Born tensor is that of the atom at its site's listed position, with a row for each direction of the field. An element's sites are numbered in the structure's order.", "The listed frequencies are harmonic, at Γ and transverse, with each degenerate set given once, and a negative one is imaginary. Stability away from Γ wasn't calculated.", "The remaining notes are on the crystal's structure and ground state.", "In our tests on oxides, the gap in r²SCAN with a U missed measured ones by 0.5 eV on average, and was about as often too wide as too narrow.", "r²SCAN+U can choose the wrong magnetic order, or give one to a crystal that really has none."], "structure": {"cell": {"a": 5.427, "c": 13.398}, "sites": [["Sr", "2b", 0, 0, 0.25], ["Sr", "4f", "1/3", "2/3", 0.0886], ["Mn", "2a", 0, 0, 0], ["Mn", "4f", "1/3", "2/3", 0.6565], ["O", "6h", 0.5145, 0.029, 0.25], ["O", "12k", 0.1647, 0.3294, 0.5811]], "relaxed_in": "r²SCAN+U (U = 1.7 eV on Mn)", "starting_structure": "a calculated one from the Materials Project"}, "values": {"static_permittivity": null, "electronic_permittivity": 5.81, "ionic_permittivity": null, "refractive_index": 2.41, "principal_refractive_indices": [2.342, 2.342, 2.545], "birefringence": 0.203, "reflectance_below_the_gap": 0.171, "electronic_polarisability_Å3_per_formula_unit": 8.38, "static_permittivity_tensor": null, "electronic_permittivity_tensor": [[5.48, 0, 0], [0, 5.48, 0], [0, 0, 6.48]], "born_charges_e": [{"site": "Sr1", "mean": 2.49, "tensor": [[2.47, 0, 0], [0, 2.47, 0], [0, 0, 2.54]]}, {"site": "Sr2", "mean": 2.78, "tensor": [[2.86, 0, 0], [0, 2.86, 0], [0, 0, 2.61]]}, {"site": "Mn1", "mean": 6.47, "tensor": [[6.48, 0, 0], [0, 6.48, 0], [0, 0, 6.45]]}, {"site": "Mn2", "mean": 4.86, "tensor": [[4.16, 0, 0], [0, 4.16, 0], [0, 0, 6.25]]}, {"site": "O1", "mean": -2.23, "tensor": [[-1.24, 0, 0], [0, -2.54, 0], [0, 0, -2.9]]}, {"site": "O2", "mean": -2.93, "tensor": [[-1.46, 0, 0], [0, -4.32, -1.86], [0, -2.15, -3.0]]}], "infrared_active_frequencies_cm-1": [118, 139, 140, 161, 224, 310, 315, 350, 354, 453, 495, 548, 587, 701], "permittivity_that_each_adds": null, "other_optical_frequencies_cm-1": [-35, -18, 68, 73, 110, 110, 110, 111, 119, 138, 140, 149, 158, 192, 209, 216, 234, 249, 266, 277, 289, 306, 313, 383, 384, 385, 388, 411, 425, 443, 444, 447, 457, 459, 560, 568, 607, 613, 625, 663, 664, 795, 813, 818], "highest_polar_longitudinal_frequency_cm-1": 810}, "measured": ["Measured on SrMnO3 (cubic perovskite, Pm-3m): electronic permittivity 7.6 (ceramic, 300 K, infrared reflectivity above the phonon frequencies).", "Measured on SrMnO3 (Pm-3m): highest zone-centre phonon 508 cm⁻¹ (polycrystal, 95.8% dense, 80 K, Raman)."], "ground_state": {"method": "r²SCAN+U", "program": "dft", "energy_above_hull_meV_per_atom": 7, "magnetic_order": "antiferromagnetic"}, "notes_on_the_results": {"notes": ["The static permittivity is too unsure to count as a result. A vibration at Γ is imaginary, at 35i cm⁻¹, so in r²SCAN+U the crystal would distort, unless zero-point motion or heat holds it. The ions' response holds only at a minimum. Moving the atoms along the vibration at 35i cm⁻¹ would lower the space group to C2/c or C2/m, or further, depending on how its components are combined. As calculated, the static permittivity would be 22.5 in the plane of a and b and 34.2 along c, with a mean of 26.4.", "The lowest optical vibration's kinetic energy is 88% O, and the highest one's 95% O.", "By site, the lowest vibration's kinetic energy is 84% O2.", "The structure's symmetry forbids piezoelectricity.", "A comparison in PBEsol, with a U of 3.9 eV on Mn, on the crystal relaxed again, gave no result. One of its runs stopped before its end. That relaxation, and any run in PBEsol with phonons or Berry phases, count in this record's times, but not in its values.", "The remaining notes are on the crystal's structure and ground state.", "The crystal lies 7 meV per atom above another structure of this formula, one from the Materials Project in space group C222_1."]}, "run_times": {"this_property": ["r²SCAN+U finite-difference Γ-point phonons with their ground state (30 atoms, 50 k-points, spin-polarised): 15 min on 16 vCPUs (AMD EPYC).", "r²SCAN+U single point with Berry-phase polarisation, 15 runs (30 atoms, 108 k-points, spin-polarised): 1.7 to 6.1 min each on 16 vCPUs (AMD EPYC), summing to 54 min.", "HSE06 single point (30 atoms, 32 k-points, spin-polarised): 75 s on 16 vCPUs (AMD EPYC).", "HSE06 DFPT permittivity and Born charges with their ground state (30 atoms, 32 k-points, spin-polarised): 16 min on 32 vCPUs (AMD EPYC).", "PBEsol+U single point (30 atoms, 50 k-points, spin-polarised): 21 s on 4 vCPUs (AMD EPYC).", "PBEsol+U single point (30 atoms, 147 k-points, spin-polarised): 16 s on 16 vCPUs (AMD EPYC).", "PBEsol+U relaxation (30 atoms, 50 k-points, spin-polarised, 6 steps): 17 s on 16 vCPUs (AMD EPYC).", "PBEsol+U single point with band energies, 2 runs (30 atoms, 147 k-points, spin-polarised): 17 s (bands at 4 k-points) and 25 s (bands at 48 k-points) on 16 vCPUs (AMD EPYC).", "PBEsol+U DFPT Γ-point phonons, permittivity and Born charges with their ground state, unfinished (30 atoms, 108 k-points, spin-polarised): 75 min on 16 vCPUs (AMD EPYC).", "Together these used 47 vCPU-hours."]}}